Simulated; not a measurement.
{"formula": "Ni4Cu9Al11", "space_group": "Cmmm", "property": "plasma frequency and Fermi velocity", "method": {"name": "r²SCAN", "program": "The DFT code and BoltzTraP2 26.3.1", "known_error": "In our tests on 28 metals, its plasma frequencies missed the measured ones by 13% in the median and were mostly too high, most of all in the magnets Fe and FeSn, at 1.7 and 2.6 times the measured."}, "notes": ["BoltzTraP2 interpolated the bands from 5467 irreducible k-points. The sums over the Fermi surface are at 300 K, without spin–orbit coupling. The plasma frequency is Drude's, unscreened. All electrons are taken to have one mean free path λ, which isn't calculated. Correlations that make electrons heavier are left out."], "structure": {"cell": {"a": 12.115, "b": 18.081, "c": 2.776}, "sites": [["Ni", "8p", 0.1507, 0.0987, 0], ["Cu", "2a", 0, 0, 0], ["Cu", "8p", 0.1066, 0.2406, 0], ["Cu", "8p", 0.1358, 0.4254, 0], ["Al", "2c", 0.5, 0, 0.5], ["Al", "4h", 0.2119, 0, 0.5], ["Al", "4j", 0, 0.136, 0.5], ["Al", "4j", 0, 0.3379, 0.5], ["Al", "8q", 0.238, 0.3256, 0.5]], "relaxed_in": "r²SCAN", "starting_structure": "a calculated one from the Alexandria database"}, "values": {"plasma_frequency_eV": 4.36, "rms_fermi_velocity_1e5_m_per_s": 6.34, "resistivity_times_mean_free_path_1e-16_ohm_m2": 17.6, "lowest_plasma_frequency_eV": 3.8, "highest_plasma_frequency_eV": 4.93, "resistivity_times_mean_free_path_along_best_axis_1e-16_ohm_m2": 14.0, "resistivity_times_mean_free_path_along_worst_axis_1e-16_ohm_m2": 22.8}, "ground_state": {"method": "r²SCAN", "program": "dft", "energy_above_hull_meV_per_atom": 88, "magnetic_order": "none"}, "notes_on_the_results": {"notes": ["The plasma frequency is 4.93 eV along c, 4.27 along a and 3.80 along b, with a root mean square of 4.36. On their own k-mesh, these sums have 0.23 states per eV and atom at the Fermi level.", "The resistivity times λ is 14.0 × 10⁻¹⁶ Ω m² along c, 18.2 along a and 22.8 along b, with a harmonic mean of 17.6."]}, "run_times": {"this_property": ["r²SCAN single point with band energies, 24 runs (24 atoms, 168 k-points): from 26 s (bands at 51 k-points) to 2.1 min (bands at 546 k-points) on 16 vCPUs, summing to 22 min.", "BoltzTraP2, band interpolation and Boltzmann transport, 5 runs (24 atoms): from 4 s (8 bands, 51 irreducible k-points) to 34 s (9 bands, 2,146 irreducible k-points) on 4 vCPUs (AMD EPYC), summing to 58 s.", "BoltzTraP2, band interpolation and Boltzmann transport (24 atoms, 9 bands, 5,467 irreducible k-points): 74 s on 32 vCPUs (AMD EPYC).", "Together these used 6.5 vCPU-hours."]}}